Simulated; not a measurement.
{"formula": "Ni2HfGa", "space_group": "Fm-3m", "property": "relaxed structure and ground state", "method": {"name": "MS2", "program": "VASP 6.6.1", "in_general": "The crystal is relaxed with density functional theory in VASP, a plane-wave PAW code, using MS2, a meta-GGA functional, with spin. DFT starts from a learned potential's guess (PET-MAD or PET-OMat) where that lies near the starting structure, and from the starting structure too where the guess goes far. A few collinear magnetic orders are tried wherever a moment survives, and the relaxation keeps the starting symmetry unless such an order lowers it. All this is at 0 K, for perfectly ordered crystals, without zero-point energy, spin–orbit coupling, a Hubbard U or long-range dispersion forces. VASP gives the energies, forces and stresses, and our own optimiser moves the atoms and the cell, with the stress corrected for the finite cutoff. In our tests, runs on one structure settled in states up to 0.17 eV per atom apart, and volumes were up to 8% too small."}, "values": {"volume_Å3_per_atom": 13.44, "density_g_per_cm3": 11.29, "formation_energy_eV_per_atom": -0.54, "band_gap_eV": 0.0, "magnetic_order": "none"}, "structure": {"cell": {"a": 5.992}, "sites": [["Ni", "8c", 0.25, 0.25, 0.25], ["Hf", "4a", 0, 0, 0], ["Ga", "4b", 0.5, 0.5, 0.5]], "relaxed_in": "MS2", "starting_structure": "a measured one from the Crystallography Open Database", "before_relaxation": {"space_group": "Fm-3m", "cell": {"a": 6.045}, "sites": [["Ni", "8c", 0.25, 0.25, 0.25], ["Hf", "4a", 0, 0, 0], ["Ga", "4b", 0.5, 0.5, 0.5]]}}, "measured": ["Measured at an unlisted temperature: a = 6.045 Å (Materials Letters 1, 90, 1983; COD 1523077). The relaxed volume is 2.6% smaller."], "notes_on_the_results": {"notes": ["Relaxed Ni₂HfGa: space group Fm-3m, 4 atoms in the primitive cell, 13.44 Å³ per atom, 11.29 g/cm³", "Neighbours: Ni has 4 Hf at 2.59 Å, 4 Ga at 2.59 Å and 6 Ni at 3.00 Å. Hf has 8 Ni at 2.59 Å and 6 Ga at 3.00 Å. Ga has 8 Ni at 2.59 Å and 6 Hf at 3.00 Å.", "Formation energy: −0.540 eV per atom, from ferromagnetic fcc Ni (space group Fm-3m), hcp Hf (space group P6_3/mmc) and α-Ga (space group Cmce).", "Magnetism: no moments. No lower state came from starting with parallel or opposed spins. The first, coarse run had moments, which died in the relaxation.", "Band gap (MS2): none, so it is a metal. The density of states at the Fermi level, averaged over about 0.1 eV, is 0.70 per eV per atom."]}, "run_times": {"this_calculation": ["VASP, MS2 single point, 11 runs (light settings): from 1.8 min (4 atoms, 432 k-points) to 25 min (8 atoms, 256 k-points, spin-polarised) on 4 vCPUs (AMD EPYC), summing to 92 min.", "The learned potential PET-OMat, finite-difference Hessian to precondition DFT's relaxation, 3 runs (4 atoms): 11 to 12 s each on 4 vCPUs (AMD EPYC), summing to 34 s.", "VASP, MS2 relaxation, 3 runs (4 atoms, 3 steps): from 6.6 min (2,000 k-points) to 14 min (7×7×7 k-mesh, spin-polarised) on 16 vCPUs (AMD EPYC), summing to 34 min.", "VASP, MS2 single point with band energies (4 atoms, 9×9×9 k-mesh, bands at 83 k-points): 7.0 min on 4 vCPUs (AMD EPYC).", "Together these used 16 vCPU-hours."]}}